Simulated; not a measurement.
{"formula": "CaV(BO3)2", "space_group": "P-1", "property": "relaxed structure and formation energy", "method": {"name": "r²SCAN+U (U = 1 eV on V)", "program": "dft", "known_error": "On oxides and halides with a U in our tests, it missed measured formation enthalpies by 0.03 eV per atom and volumes by 1% on average. Its competing phases and elements may have used any of our builds. Put on one zero, their energies agreed within 0.13 meV per atom in nine of ten, but about one magnetic run in fifty ended in another state."}, "notes": ["A learned potential took the relaxation's first steps, and DFT finished it. No distortion of lower symmetry was looked for, except any that an order of spins or orbitals brings, so the crystal may be unstable against one.", "The hull is built from a list of measured and predicted phases of these elements, in the same method. Most of those were relaxed by a learned potential and then loosely by DFT, which in a few left the potential's cell as it was.", "The energies of the metals with a U, and of O₂, F₂ and Cl₂, each have a shift that is fitted to measured formation enthalpies.", "A label such as O1 counts that element's sites, in the structure's order.", "The formation energy is relative to fcc Ca, V's fitted energy, α-rhombohedral B and O₂'s fitted energy.", "Our list of phases has no other structure of this formula, so none was compared.", "In our tests on six oxides and oxyhalides of Ti or V with one d electron, the gap in r²SCAN with a U was 0.1 to 0.7 eV too narrow in three, but about 0.8 too wide in the three whose measured gaps are only 0.1 to 0.2 eV.", "r²SCAN+U can choose the wrong magnetic order, or give one to a crystal that really has none.", "A U can give moments to a compound with one d electron that really has none, as it does the metal SrVO₃, and VO₂, whose ions really pair."], "caution": "Some of these results are doubtful; see the notes after them.", "values": {"formation_energy_eV_per_atom": -2.824, "energy_above_hull_meV_per_atom": 38, "band_gap_eV": 1.02, "gap_is_direct": false, "least_direct_gap_eV": 1.12, "density_g_per_cm3": 3.37, "volume_Å3_per_atom": 10.27, "magnetic_order": "ferromagnetic", "kind_of_order_is_decided_in_this_method": false, "net_moment_μB_per_formula_unit": 1.0, "dimensions_of_bonding": 3, "is_polar": false, "nearest_neighbours_Å": {"B–O": 1.36, "V–O": 1.89, "Ca–O": 2.37}, "neighbours": {"Ca": "6 O (4 at 2.37 and 2 at 2.40 Å) [CaO₆ octahedron, angles 85 to 95°; 6 more O at 3.22 to 3.30 Å]", "V": "6 O (2 at 1.89, 2 at 1.94 and 2 at 1.98 Å) [VO₆ octahedron]", "B": "3 O (1 at 1.36, 1 at 1.37 and 1 at 1.39 Å)", "O1": "1 B at 1.36 Å, 1 V at 1.98 Å (B–O–V 126°) and 1 Ca at 2.37 Å", "O2": "1 B at 1.39 Å, 1 V at 1.89 Å (B–O–V 128°) and 1 Ca at 2.40 Å", "O3": "1 B at 1.37 Å, 1 V at 1.94 Å (B–O–V 125°) and 1 Ca at 2.37 Å"}, "shortest_distances_of_other_pairs_Å": {"Ca–V": 3.77}, "lowest_mixture_of_other_formulas": [{"formula": "Ca2B6O11", "space_group": "P2_1/c", "share_of_atoms": 0.475, "formation_energy_eV_per_atom": -2.943, "structure_is_from": "the Materials Project"}, {"formula": "Ca2V2O7", "space_group": "P-1", "share_of_atoms": 0.275, "formation_energy_eV_per_atom": -2.925, "structure_is_from": "the Materials Project"}, {"formula": "VBO3", "space_group": "R-3c", "share_of_atoms": 0.25, "formation_energy_eV_per_atom": -2.639, "structure_is_from": "the Materials Project"}], "energy_above_that_mixture_meV_per_atom": 38}, "structure": {"cell": {"a": 4.742, "b": 4.759, "c": 5.856, "alpha": 113.66, "beta": 89.93, "gamma": 119.01}, "sites": [["Ca", "1a", 0, 0, 0], ["V", "1f", 0.5, 0, 0.5], ["B", "2i", 0.2359, 0.4769, 0.7106], ["O", "2i", 0.0677, 0.5632, 0.2795], ["O", "2i", 0.2894, 0.2158, 0.7132], ["O", "2i", 0.4985, 0.2132, 0.2781]], "relaxed_in": "r²SCAN+U (U = 1 eV on V)", "before_relaxation": {"source": "a calculated one from the Alexandria database", "space_group": "P-1", "cell": {"a": 4.797, "b": 4.812, "c": 5.948, "alpha": 113.58, "beta": 90.01, "gamma": 119.07}, "sites": [["Ca", "1a", 0, 0, 0], ["V", "1f", 0.5, 0, 0.5], ["B", "2i", 0.2364, 0.4773, 0.7104], ["O", "2i", 0.0653, 0.561, 0.2792], ["O", "2i", 0.2886, 0.2169, 0.7138], ["O", "2i", 0.4979, 0.2136, 0.2778]]}}, "notes_on_the_results": {"notes": ["Through its 6 O, Ca shares corners with 6 V and 6 B. Through its 6 O, V shares corners with 6 Ca and 6 B. Through its 3 O, B shares corners with 3 Ca and 3 V.", "The magnetic order is undecided, since the lowest states are too close to rank with confidence.", "The gap depends on the order: in r²SCAN+U and on the same k-points, another state, with opposed spins and no net moment, has a gap that is 0.18 eV wider.", "Occupations of the d shells' natural orbitals, out of 1 for each spin, with U = 1 eV on V: V, majority 0.99, 0.36, 0.30, 0.20, 0.19 and minority 0.31, 0.28, 0.16, 0.15, 0.10.", "The electrons with a U may settle in several states, and this is the lowest that a search found in this cell.", "The band gap is indirect, from the zone-boundary point k = (0.5, 0, 0) to Γ. Both edges of the gap belong to the majority spin. The least direct gap within one spin lies at the zone-boundary point k = (0.5, 0, 0). Here k is in the reciprocal axes of the conventional cell."]}, "run_times": {"relaxation_and_ground_state": ["The learned potential PET-OMat, first guess at the structure, which DFT may not use (10 atoms): 13 s on 4 vCPUs (AMD EPYC).", "r²SCAN+U single point, 17 runs: from 8 s (10 atoms, 60 k-points, light settings) to 26 s (10 atoms, 100 k-points, spin-polarised) on 4 vCPUs (AMD EPYC), summing to 3.6 min.", "r²SCAN+U single point, 4 runs (spin-polarised): from 7 s (20 atoms, 40 k-points, light settings) to 85 s (40 atoms, 120 k-points) on 16 vCPUs, summing to 1.9 min.", "r²SCAN+U search for the lowest filling of the orbitals, 2 runs (10 atoms, 3×3×3 k-mesh, spin-polarised, light settings): 9 to 42 s each on 4 vCPUs (AMD EPYC).", "r²SCAN+U relaxation, 4 runs (spin-polarised): from 19 s (10 atoms, 480 k-points, 2 steps) to 31 s (20 atoms, 240 k-points, 2 steps) on 16 vCPUs (AMD EPYC), summing to 96 s.", "r²SCAN+U single point with band energies, 3 runs (10 atoms, 480 k-points, spin-polarised): from 15 s (bands at 31 k-points) to 36 s (bands at 340 k-points) on 16 vCPUs (AMD EPYC), summing to 67 s.", "Together these used 92 vCPU-minutes."]}}